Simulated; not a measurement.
{"formula": "La3FeAlS7", "space_group": "P6_3", "property": "barrier to an ion's migration", "of": {"ion": "Fe", "charge": 2, "mechanism": "vacancy", "path": "the easiest"}, "method": {"name": "r²SCAN in a supercell, on paths from nudged elastic bands in the learned potential PET-OMat", "program": "The DFT code, with UPET 0.3.1 and ASE 3.30 for the paths", "known_error": "For doubly charged ions in magnets we have compared only two barriers with measurements, and r²SCAN+U was within the measured range for Co in CoO, and 0.4 eV above it for Ni in NiO, where half of that came from a saddle that ended in a higher electronic state."}, "notes": ["The barrier is the least energy, above the lowest form of one isolated vacancy, at which the hops that were found join into an endless path. The energy to make the vacancy, its binding to other defects, and zero-point motion are left out.", "The potential's own figures come from structures that the learned potential PET-OMat relaxed and DFT didn't. The potential was trained on PBE, and has no notion of charge.", "Within one search, any second potential only recalculates the energies, with no atom moved, and its figures aren't given here.", "The search follows a limited number of forms and hops, and can miss a lower path.", "Fixed settings of the search for hops, unless a run says otherwise: BFGS relaxes the defect's forms to 0.015 eV/Å or for 150 steps, whichever comes first. Each hop is first relaxed halfway along, in up to 5 of the roomiest ways past the atoms in between. Only hops that may bear on a barrier, and a few more, get a band, by one of those ways. Another way gets one only if its middle lies below that band's top, so a lower way can be missed. A band starts with 5 to 9 images between its ends, and has springs of 1 eV/Å² and the improved tangent. FIRE moves it to 0.3 eV/Å or for 25 steps, and then, with its top image climbing and looser limits for the others, to 0.04 eV/Å or for 80 steps. A band that passes a resting place is split there. A top image that hasn't settled is then moved on its own, by BFGS. A hop is given up if its ends relax to other places, if over 0.12 eV/Å is left on its top image, or if an atom jumps over 2.2 Å between images. In a larger cell BFGS relaxes each form and saddle to 0.01 eV/Å or for 110 steps, with a saddle kept from moving along its unstable mode, or along its band if none is found. It counts as lost there if its fastest atom's distance to one of its 4 nearest neighbours changes by over 0.3 Å. Any band still running 120 minutes into the search is stopped, and so is any relaxation at 180 minutes.", "Fixed settings of the denser bands in PET-OMat: up to 12 hops that still have no saddle, and may decide the easiest path or the barrier that was asked for, get such bands from two starts, and keep the lower. Those have 7 to 35 images between their ends, whatever number the run has set, and springs of 5 eV/Å². FIRE moves them whole for up to 250 steps, and only then do their top images climb, by BFGS. They are given up 220 minutes into the search, and in this potential the search's other two limits on time are 180 minutes longer than usual.", "Fixed settings of DFT's correction of a hop: it takes up to 10 quasi-Newton steps, which start from the potential's force constants and move no atom over 0.2 Å. They end once the next is predicted to change the energy by under 0.02 eV, or 0.06 after the last that is allowed, and that change is added. A saddle whose first forces reach 0.15 eV/Å (rms) is also tested by a step off it, if any step is left.", "The remaining notes are on the crystal's structure and ground state.", "r²SCAN can choose the wrong magnetic order, or give one to a crystal that really has none."], "caution": "Some of these results are doubtful; see the notes after them.", "structure": {"cell": {"a": 10.193, "c": 6.088}, "sites": [["La", "6c", 0.1406, 0.3738, 0], ["Fe", "2a", 0, 0, 0.2927], ["Al", "2b", "1/3", "2/3", 0.4209], ["S", "2b", "1/3", "2/3", 0.7849], ["S", "6c", 0.0871, 0.2284, 0.5481], ["S", "6c", 0.1014, 0.5815, 0.2764]], "relaxed_in": "r²SCAN", "starting_structure": "a calculated one from the Materials Project"}, "values": {"barrier_eV": 0.47, "path_crosses_the_crystal": "along c", "hops_calculated_in_DFT": [{"between": "two Fe sites", "length_Å": 3.04, "direction": "along c", "saddle_above_the_lowest_form_eV": 0.47}], "energy_above_the_lowest_form_eV": {"the form that turned up along a path": 0.0, "the plain vacancy": 0.0}, "neighbours_of_the_moving_ion": {"at_the_limiting_saddle": "3 S at 2.25 Å and 3 La at 3.37 Å", "nearest_other_atom_there": "S at 3.45 Å", "nearest_S_there_had_they_not_moved": "2.09 Å", "nearest_S_when_it_is_on_its_lattice_site": "6 at 2.52 to 2.56 Å"}, "by_the_learned_potential_alone": {"barrier_without_size_correction_eV": null, "energies_along_the_limiting_hop_without_size_correction_eV": [0.41, 0.52, 0.68, 0.83, 0.66, 0.44, 0.0], "limiting_hop_bows_by_Å": 0.0}}, "ground_state": {"method": "r²SCAN", "program": "dft", "energy_above_hull_meV_per_atom": 0, "magnetic_order": "antiferromagnetic", "kind_of_order_is_decided_in_this_method": false}, "notes_on_the_results": {"notes": ["The supercell has 96 atoms and repeats every 11.9 Å, with the crystal's lattice held. The vacancy is made by removing Fe²⁺, against a uniform background charge, so no polaron goes with it.", "In PET-OMat the perfect supercell is slightly unstable: relaxed from small random shifts, its atoms end up to 0.21 Å from their sites, and its energy falls by 1.3 meV per atom, or 0.12 eV in all. The hops are those of the distorted supercell, with one of each kind standing for the rest, though sites that should be alike differ by 0.02 eV.", "As the potential relaxes it in this supercell, without DFT, the vacancy can rest in several forms. The lowest turned up only along one of the paths, and is on a single site. Another, which is 0.41 eV higher, is on a single site too, with the atoms round it relaxed differently.", "The barrier isn't corrected for the strain between the defect and its periodic copies, which is often worth 0.1 eV. The potential's correction, from a cell of 288 atoms (20.4 Å), wasn't applied, since the potential misses r²SCAN's energy for a form or saddle here by over 0.2 eV. With the larger cell's energies, the potential's own barrier would go from 0.83 to 0.63 eV. No elastic band was run there, and its forms and saddles were only relaxed again, so one of them may have turned into another.", "The supercell's net moment is 4.0 μB with the vacancy at rest, and 4.0 at the saddle, where the moving Fe has 3.2. Each was started from one pattern of spins, and other states of the spins or orbitals, which weren't searched, could shift the barrier. Hops that differ only in the spins of their two sites count as one, so another of them may be lower.", "On the potential's vacancy and saddle, r²SCAN found forces of 0.40 eV/Å (rms). Relaxing them in r²SCAN moved atoms by up to 0.62 Å. That took 6 steps for the vacancy and 6 steps for the saddle.", "No barrier is given for all three directions, since Fe's sites don't join up in all three directions by hops of up to 6.3 Å, the longest that the search follows.", "The potential's own barrier has no value, since the top of a hop that may decide the barrier changes from 0.83 to 0.63 eV between supercells of 96 and 288 atoms. Taken as they stand, its energies give 0.83 eV in this supercell. PET-OMat takes no spins as input, and learned mostly from parallel ones.", "The remaining notes are on the crystal's structure and ground state.", "The magnetic order is undecided, since the states that were compared may fill their orbitals differently.", "A distortion to a lower symmetry strains the crystal by up to 0.6% and shifts atoms by up to 0.04 Å, which is averaged out in the structure that is given.", "Without a U, the gap in r²SCAN of a compound with moments on an open d shell can be several times too narrow."]}, "run_times": {"this_property": ["The learned potential PET-OMat, relaxations and nudged elastic bands for a vacancy's hops, then single points of the smaller cell in MACE-MPA-0 (95 atoms, at least 1 path, minima and saddles relaxed again with 287 atoms): 3.6 min on 16 vCPUs (AMD EPYC).", "The learned potential PET-OMat, finite-difference Hessian to precondition DFT's steps, 3 runs (95 atoms): 66 to 77 s each on 4 vCPUs (AMD EPYC), summing to 3.6 min.", "r²SCAN single point, 21 runs (95 atoms, 3 k-points, spin-polarised, charged cell): 54 s to 4.6 min each on 16 vCPUs, summing to 48 min.", "Together these used 14 vCPU-hours."]}}